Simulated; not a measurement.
{"formula": "Ba2CaPd", "space_group": "Pnna", "property": "electric field gradients and quadrupole couplings", "method": {"name": "r²SCAN", "program": "our DFT code", "known_error": "In our tests on 74 crystals, 83 quadrupole couplings of various elements lay typically 10% from the measured ones, and within 25% four times in five, though small ones can be far off."}, "notes": ["The gradients are for atoms at rest. Vzz is the tensor's principal value of largest size. A coupling is the size of eQVzz/h, for the isotope's tabulated quadrupole moment Q (Stone, IAEA, INDC(NDS)-0833, 2021).", "The gradient at Pd is what is left of large parts that cancel. In our repeats of gradients over 0.3 × 10²¹ V/m² that passed our other checks, our DFT code's and VASP's sizes differed by over a quarter at 3 of 36 sites of Pd and 12 of 55 of Pt."], "caution": "Some of these results are doubtful; see the notes after them.", "values": {"sites": {"Ba": {"Vzz_1e21_V_per_m2": 4.36, "asymmetry": 0.24, "Vzz_axis": "at 83° to its shortest bond (to Pd)", "isotope": "137Ba", "quadrupole_coupling_size_MHz": 24.9, "highest_NQR_line_MHz": 12.6}, "Ca": {"Vzz_1e21_V_per_m2": -3.12, "asymmetry": 0.14, "isotope": "43Ca", "quadrupole_coupling_size_MHz": 3.07, "highest_NQR_line_MHz": 0.657}, "Pd": {"Vzz_1e21_V_per_m2": 2.38, "asymmetry": 0.49, "isotope": "105Pd", "quadrupole_coupling_size_MHz": 38.0, "highest_NQR_line_MHz": 10.9}}}, "structure": {"cell": {"a": 7.818, "b": 7.235, "c": 12.933}, "sites": [["Ba", "8e", 0.0816, 0.2356, 0.0832], ["Ca", "4d", 0.6108, 0.25, 0.25], ["Pd", "4c", 0.25, 0, 0.9029]], "relaxed_in": "r²SCAN", "starting_structure": "a calculated one from the Alexandria database"}, "ground_state": {"method": "r²SCAN", "program": "our DFT code", "energy_above_hull_meV_per_atom": 23, "magnetic_order": "none"}, "notes_on_the_results": {"notes": ["At Ca and Pd, a coarser mesh of k-points may change the gradient by up to a quarter, or by 0.04 × 10²¹ V/m² where it is small."]}, "run_times": {"this_property": ["Our DFT code, r²SCAN single point with electric field gradients, 2 runs (16 atoms): 15 s (120 k-points) and 26 s (280 k-points) on 16 vCPUs (AMD EPYC)."]}}